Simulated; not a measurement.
{"formula": "ZnS", "space_group": "P3m1", "property": "point defect", "of": {"defect": "Cu on Zn's site", "site": ["Zn", "1b", "1/3", "2/3", 0.7502]}, "method": {"name": "r²SCAN supercell at one k-point, searched from several starting structures in PBEsol, corrected for its size, and set against HSE06's band edges", "program": "VASP 6.6.1, with our DFT code for the band edges and the permittivity, and pydefect 0.10.1 for the correction", "known_error": "Twenty-nine levels of Ti to Cu, nearly all in tetrahedral semiconductors, were 0.2 eV from measured ones on average, but both in gaps of over 3.5 eV were 0.8 too high; formation energies were 0.5 eV off for Schottky and Frenkel pairs, nearly all in halides, and a like calculation of neutral oxygen vacancies was 0.8 eV off."}, "notes": ["Where Cu has a partly filled d or f shell, its levels are less sure, since r²SCAN misplaces such a shell.", "The remaining notes are on the crystal's structure and ground state.", "The gap in r²SCAN is typically 20 to 30% too narrow, by our tests."], "caution": "Some of these results are doubtful; see the notes after them.", "values": {"host_band_gap_eV": 3.38, "stable_charges": [0, -1], "further_charges_may_be_stable": true, "transition_levels": [{"charges": "0/-1", "above_valence_band_eV": 1.2, "below_conduction_band_eV": 2.19}], "formation_energy_with_fermi_level_at_valence_band_top_eV": {"0": 0.55, "-1": 1.75}, "formation_energy_with_fermi_level_in_mid_gap_eV": 0.06, "growth_for_these_energies": {"favours_the_defect": "most", "chemical_potentials_from_elements_at_0_K_eV": {"Cu": -0.2, "Zn": -1.59}, "in_equilibrium_with": ["solid CuS from the Materials Project"]}, "unpaired_electrons": {"0": 1, "-1": 0}, "capture_of_a_carrier": {"charge_before": 0, "captures": "electron", "zero_phonon_line_eV": 2.19, "relaxation_energy_eV": 0.23, "mean_phonon_energy_meV": 34, "huang_rhys_factor": 6.7, "classical_barrier_to_nonradiative_capture_eV": 4.23, "emission_peak_if_radiative_eV": 1.96, "emission_width_at_300_K_eV": 0.27}}, "measured": ["Measured on ZnS (phase not stated): defect level above the valence band 1.3 eV (for Cu, acceptor, approximate).", "Measured on ZnS (phase not stated): defect level above the valence band 1250 meV, or 1.25 eV (for Cu, acceptor).", "Measured on ZnS (phase not stated): defect level above the valence band 1250 meV (for Cu, acceptor)."], "structure": {"cell": {"a": 3.81, "c": 24.91}, "sites": [["Zn", "1a", 0, 0, 0], ["Zn", "1a", 0, 0, 0.2504], ["Zn", "1a", 0, 0, 0.6253], ["Zn", "1b", "1/3", "2/3", 0.1251], ["Zn", "1b", "1/3", "2/3", 0.3755], ["Zn", "1b", "1/3", "2/3", 0.7502], ["Zn", "1c", "2/3", "1/3", 0.5004], ["Zn", "1c", "2/3", "1/3", 0.8751], ["S", "1a", 0, 0, 0.0937], ["S", "1a", 0, 0, 0.3442], ["S", "1a", 0, 0, 0.719], ["S", "1b", "1/3", "2/3", 0.2189], ["S", "1b", "1/3", "2/3", 0.4691], ["S", "1b", "1/3", "2/3", 0.8439], ["S", "1c", "2/3", "1/3", 0.594], ["S", "1c", "2/3", "1/3", 0.9688]], "relaxed_in": "r²SCAN", "starting_structure": "a calculated one from the Materials Project"}, "ground_state": {"method": "r²SCAN", "program": "our DFT code", "energy_above_hull_meV_per_atom": 0, "magnetic_order": "none"}, "notes_on_the_results": {"notes": ["Charges from +1 to −3 were calculated, in a supercell of 112 atoms whose images lie 10.1 Å apart. There, at one mean-value k-point, away from Γ, VASP relaxed 18 defect structures with PBEsol, and then, with r²SCAN, the best at each charge that the defect held. A relaxation stops, often at its first step in the second functional, once it is predicted to gain under 4 meV more in the first or 8 meV in the second, and that gain is counted. One that runs out of steps may have up to 50 meV left. The size correction (after Kumagai and Oba) uses a static permittivity of 8.5 to 8.6 by axis. Of three sites it is on the one that is lowest at a charge of −1, by 0.01 and 0.02 eV in PBEsol. Its other charges were started only there, and on another site its levels may differ. Of the eight sites that Zn has, only three were calculated.", "Aligned by the mean electrostatic potential, HSE06's valence-band top lies 0.46 eV below r²SCAN's, and its conduction-band bottom 0.20 eV above r²SCAN's, whose gap is 2.72 eV with the supercell's settings. Unless it is said below, a deep level stays put while those edges move, so its depth changes by that edge's shift.", "It isn't clear whether one of its orbitals shifts with a band edge from r²SCAN to HSE06, which leaves its donor level (between 2.93 and 3.39 eV below the conduction-band bottom) unsettled.", "At a charge of −1, it has 4 S at 2.30 Å, where Zn had 4 S at 2.33 Å. At a charge of 0, with one unpaired electron and 46% of the atoms' spin on one Cu, it has 4 S at 2.28 to 2.31 Å, where Zn had 4 S at 2.33 Å.", "At a charge of 0 the defect can capture an electron from the conduction-band bottom, which frees 2.19 eV. The atoms then move, by 1.7 amu^½ Å in mass-weighted distance, and give 0.23 eV to phonons, so the emission peaks at 1.96 eV. Of that relaxation, 0.05 eV is the correction for the cell's size, mostly for the ions' polarisation beyond it. The motion and its forces are only those within the cell. By the forces that set off that motion, the phonons' mean energy is 34 meV, and so the Huang–Rhys factor is 6.7. That makes the band 0.21 eV wide at half its height in the cold, and 0.27 eV at 300 K. The two states' parabolas cross 4.2 eV up, which is the classical barrier to capture without light. Any error in HSE06's gap passes into these energies. Stiff modes rule the phonons' mean energy, so the Huang–Rhys factor is a lower bound. This isn't the light of a transition within Cu's own d or f shells, which wasn't calculated. In our tests in GaN, this method's emission peaks were 0.15 to 0.9 eV too low.", "These numbers aren't settled, and are only for information. With the Fermi level at the valence-band top, the formation energy came out at 0.56 eV at a charge of +1.", "With the Fermi level less than 1.64 eV below the conduction-band bottom its energy is below zero, so it would form until it had pushed the Fermi level back.", "Only the nearest neighbours are listed, so longer bonds may be left out. HSE06 often makes so wide a gap too narrow, by a few tenths of an eV or, in the widest, by over 2 eV, so levels may lie further from one edge or both than is given, and one just inside the true gap may be missed. The edges' error also passes into the formation energies of charged states, and of those with a shallow or localised carrier.", "Another form of this crystal is 1 meV per atom lower, so this one may be unstable to a distortion that this supercell can't hold."]}, "run_times": {"this_property": ["Our DFT code, r²SCAN single point (16 atoms, 36 k-points): 10 s on 4 vCPUs (AMD EPYC).", "Our DFT code, HSE06 single point (16 atoms, 36 k-points): 42 s on 16 vCPUs (AMD EPYC).", "Our DFT code, r²SCAN single point with band energies (16 atoms, 144 k-points, bands at 4 k-points): 22 s on 4 vCPUs (AMD EPYC).", "Our DFT code, r²SCAN DFPT Γ-point phonons, permittivity and Born charges with their ground state (16 atoms, 98 k-points, further k-points of its own for the field's response): 89 s on 16 vCPUs (AMD EPYC).", "pydefect, finite-size charge corrections, 20 runs: 2 to 3 s each on 4 vCPUs (AMD EPYC), summing to 51 s.", "Its runs, timed or not, include those on the perfect crystal, and any on an element, but not those behind its hull of competing phases."]}}